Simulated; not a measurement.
{"material": "amorphous Al₇₅Si₂₅ oxynitride with 17% N", "family": "silicate glasses and oxynitrides", "design": {"base": "Al", "second": "Si", "second_percent": 25, "third": null, "third_percent": 0, "fourth": null, "fourth_percent": 0, "nitrogen": 17}, "nominal_atomic_percent": {"Al": 30.03, "N": 10.19, "O": 49.77, "Si": 10.01}, "method": "One cell of this glass, which learned potentials quenched from the melt and DFT then relaxed. One cell's values scatter about the glass's. Springs kept the hot anions from pairing. So fast a quench leaves more disorder than a real glass has, and the composition may really crystallise or unmix. VASP then calculated the cells in r²SCAN+rVV10 at one k-point, without spin. A cell counts as relaxed if no force is over 0.15 eV/Å. A learned potential proposes how the ions follow a strain or a field, and directions in which it slides are pinned. That can leave one cell's modulus a fifth too high. The moduli are Voigt's averages, an upper bound. Neighbours are counted within 1.32 times the cation's usual distance to its three nearest anions, and their means are over the cations. The mean bond length averages each kind of bond's median. The formation energy is from the elements' crystals and molecules, whose runs had their own cutoff and k-meshes, with no correction. The electrons' responses are plain r²SCAN's. The spectrum is of independent electrons on a finer mesh, with the empty bands raised by HSE06's shift. Tauc's line is fitted where α is 30,000 to 200,000 per cm, and no gap is given where it ends well below the cells' lowest transitions. The index is at 633 nm, from ε∞ in a finite field, with that spectrum's dispersion.", "check_against_measurements": {"summary": "Against measurements on dense films and bulk glasses of oxides and oxynitrides, this method's mean error, and its root-mean-square error in a change, were: density 1% low and 5% (45 cases); Young's modulus 18% low and 21% (29 cases); index 1% high and 3% (34 cases); dielectric constant κ 3% low and 37% (76 cases); Tauc gap 13% low and 23% (31 cases, and 1 with no value). Over amorphous materials of all sorts, they were 1% high and 2% for 50 bond lengths, and 1% high and 13% for 53 coordination numbers. No formation energy or thermal conductivity was compared.", "properties": {"density": {"bar": "met", "least_change_taken_as_resolved": "12%"}, "Young's modulus": {"bar": "missed, with an error in a change of 21% (23% among films), against a bar of 11% and 64% for predicting no change", "least_change_taken_as_resolved": "26%"}, "refractive index": {"bar": "missed, with an error in a change of 4.1% among films, against a bar of 3.5% and 19% for predicting no change", "least_change_taken_as_resolved": "7%"}, "dielectric constant κ": {"bar": "missed, with an error in a change of 37% (45% among films), against a bar of 15% and 90% for predicting no change", "least_change_taken_as_resolved": "57%"}, "Tauc gap": {"bar": "missed, with an error in a change of 23%, against a bar of 9% and 39% for predicting no change", "least_change_taken_as_resolved": "26%"}, "mean bond length": {"bar": "missed, with an error in a change of 2.7% among films, against a bar of 2% and 22% for predicting no change", "least_change_taken_as_resolved": "4%"}, "mean coordination number": {"bar": "missed, with an error in a change of 13% (15% among films), against a bar of 10% and 69% for predicting no change", "least_change_taken_as_resolved": "17%"}}}, "atoms_in_the_cell": {"Al": 30, "N": 10, "O": 50, "Si": 10}, "density_g_per_cm3": 2.93, "youngs_modulus_gpa": 143.987, "mean_coordination": 4.225, "mean_bond_length_angstrom": 1.773, "formation_energy_ev_per_atom": -2.774, "static_dielectric_constant": 7.962, "refractive_index": 1.702, "tauc_gap_ev": 5.261, "bulk_modulus_gpa": 115.972, "shear_modulus_gpa": 55.676, "electronic_dielectric_constant": 2.846, "hse06_gap_between_levels_at_gamma_ev": 4.452, "failures": [], "structure_from_the_learned_potential": {"cubic_cell_side_angstrom": 10.479, "positions_angstrom": {"Al": [[10.272, 4.608, 9.348], [3.066, 5.538, 9.392], [1.797, 7.207, 1.172], [0.114, 6.255, 5.238], [4.071, 9.308, 6.728], [9.201, 7.002, 2.27], [7.75, 10.247, 9.694], [3.985, 1.773, 7.312], [3.986, 6.356, 6.399], [2.882, 0.362, 4.413], [1.18, 1.1, 6.397], [5.077, 10.255, 9.445], [0.057, 8.973, 5.104], [2.455, 3.092, 10.004], [6.474, 7.766, 7.936], [5.342, 0.957, 1.347], [8.142, 3.887, 3.165], [0.559, 3.453, 4.468], [8.453, 6.013, 7.586], [6.313, 2.324, 5.325], [1.487, 9.779, 8.944], [9.778, 1.406, 8.654], [6.169, 5.216, 10.023], [1.64, 7.539, 7.631], [5.751, 10.142, 4.447], [9.177, 3.493, 6.367], [3.852, 8.033, 3.609], [5.729, 4.13, 7.717], [8.005, 7.836, 4.992], [6.549, 6.403, 2.359]], "N": [[9.679, 7.511, 4.145], [8.799, 1.494, 10.271], [0.798, 0.685, 8.084], [7.595, 7.762, 1.725], [5.804, 5.107, 1.284], [4.031, 9.436, 4.843], [2.548, 0.61, 2.588], [5.101, 5.037, 6.208], [9.364, 3.215, 8.277], [10.454, 7.26, 0.936]], "O": [[1.407, 5.011, 4.746], [4.084, 10.344, 0.457], [9.346, 3.868, 4.458], [6.521, 10.184, 6.152], [4.752, 5.059, 8.931], [5.528, 2.538, 6.919], [8.008, 1.86, 5.863], [3.399, 2.501, 8.717], [4.453, 0.155, 7.866], [8.189, 10.315, 1.68], [7.235, 9.137, 4.028], [8.27, 5.469, 2.515], [1.423, 2.945, 3.122], [7.008, 6.401, 4.585], [3.273, 6.671, 4.719], [0.312, 2.562, 5.953], [8.819, 8.864, 9.747], [1.655, 9.778, 0.194], [2.698, 6.17, 7.596], [7.508, 4.577, 6.697], [5.335, 1.343, 4.36], [6.992, 6.28, 8.785], [3.836, 4.475, 3.177], [9.128, 4.167, 0.153], [0.834, 7.659, 6.087], [6.713, 3.816, 4.354], [2.601, 9.009, 7.695], [1.516, 4.48, 9.32], [4.828, 2.537, 1.644], [1.511, 2.115, 0.536], [5.783, 10.111, 2.452], [5.179, 7.313, 2.916], [6.82, 3.646, 9.296], [2.786, 8.502, 2.163], [2.899, 1.433, 5.932], [7.857, 7.528, 6.791], [2.73, 6.999, 10.214], [4.944, 7.779, 7.003], [6.286, 0.724, 10.314], [6.32, 9.091, 9.048], [1.906, 6.118, 2.516], [3.341, 4.302, 0.486], [9.119, 9.782, 5.773], [1.196, 10.332, 5.048], [8.306, 0.442, 8.027], [0.581, 8.218, 8.842], [10.326, 1.112, 2.209], [9.803, 5.355, 6.532], [8.016, 2.417, 2.269], [9.603, 6.259, 8.98]], "Si": [[4.488, 4.116, 1.665], [8.33, 3.112, 9.701], [2.739, 9.944, 1.356], [1.353, 1.728, 2.08], [8.001, 0.278, 6.431], [6.508, 5.109, 5.376], [8.884, 1.296, 1.519], [2.674, 5.456, 3.708], [9.884, 7.693, 9.904], [7.197, 9.21, 2.355]]}}, "structure_relaxed_by_dft": {"cubic_cell_side_angstrom": 10.479, "positions_angstrom": {"Al": [[10.271, 4.614, 9.355], [3.071, 5.536, 9.388], [1.799, 7.207, 1.173], [0.108, 6.259, 5.234], [4.077, 9.305, 6.726], [9.196, 7.007, 2.264], [7.759, 10.256, 9.688], [3.99, 1.769, 7.316], [3.991, 6.35, 6.402], [2.878, 0.362, 4.411], [1.183, 1.104, 6.398], [5.087, 10.262, 9.445], [0.057, 8.975, 5.104], [2.453, 3.091, 10.004], [6.478, 7.771, 7.942], [5.346, 0.958, 1.346], [8.137, 3.893, 3.173], [0.551, 3.451, 4.474], [8.448, 6.02, 7.585], [6.313, 2.326, 5.32], [1.495, 9.775, 8.939], [9.785, 1.411, 8.654], [6.173, 5.222, 10.021], [1.637, 7.532, 7.625], [5.747, 10.14, 4.441], [9.171, 3.499, 6.372], [3.849, 8.025, 3.61], [5.719, 4.118, 7.718], [8.01, 7.849, 4.999], [6.548, 6.4, 2.355]], "N": [[9.682, 7.522, 4.136], [8.8, 1.493, 10.273], [0.806, 0.69, 8.089], [7.587, 7.761, 1.711], [5.804, 5.105, 1.285], [4.029, 9.431, 4.842], [2.55, 0.603, 2.585], [5.09, 5.015, 6.2], [9.363, 3.223, 8.283], [10.457, 7.257, 0.936]], "O": [[1.396, 5.012, 4.744], [4.092, 10.348, 0.451], [9.341, 3.871, 4.467], [6.516, 10.184, 6.148], [4.754, 5.068, 8.93], [5.534, 2.526, 6.919], [8.008, 1.865, 5.86], [3.418, 2.522, 8.717], [4.456, 0.152, 7.865], [8.178, 10.321, 1.693], [7.225, 9.131, 4.025], [8.267, 5.479, 2.529], [1.413, 2.936, 3.129], [7.018, 6.406, 4.606], [3.27, 6.669, 4.727], [0.311, 2.564, 5.96], [8.832, 8.878, 9.746], [1.659, 9.772, 0.191], [2.699, 6.164, 7.595], [7.502, 4.578, 6.703], [5.352, 1.343, 4.342], [6.998, 6.288, 8.793], [3.827, 4.464, 3.18], [9.121, 4.176, 0.157], [0.829, 7.661, 6.085], [6.714, 3.817, 4.355], [2.601, 9.005, 7.68], [1.515, 4.478, 9.322], [4.827, 2.535, 1.643], [1.511, 2.116, 0.54], [5.768, 10.103, 2.444], [5.185, 7.299, 2.942], [6.813, 3.645, 9.293], [2.797, 8.498, 2.159], [2.907, 1.427, 5.936], [7.858, 7.54, 6.796], [2.741, 6.996, 10.22], [4.948, 7.775, 7.007], [6.293, 0.733, 10.314], [6.332, 9.101, 9.047], [1.909, 6.127, 2.522], [3.335, 4.303, 0.487], [9.111, 9.776, 5.765], [1.196, 10.333, 5.049], [8.306, 0.454, 8.024], [0.594, 8.211, 8.847], [10.329, 1.092, 2.205], [9.793, 5.363, 6.526], [8.028, 2.427, 2.268], [9.602, 6.261, 8.975]], "Si": [[4.487, 4.116, 1.664], [8.327, 3.112, 9.705], [2.746, 9.942, 1.351], [1.354, 1.72, 2.084], [7.998, 0.281, 6.427], [6.503, 5.11, 5.381], [8.885, 1.293, 1.518], [2.67, 5.452, 3.715], [9.889, 7.696, 9.905], [7.186, 9.204, 2.35]]}}, "run_times": ["melt and quench on the learned potential PET-MAD-S 1.6 (with VASP's single points, to correct its pressure), 6 runs (100 to 102 atoms): 5,448 to 8,286 s each on 4 vCPUs (AMD EPYC).", "r²SCAN+rVV10 relaxation in VASP, 6 runs (100 to 102 atoms): 187 to 441 s each on 16 vCPUs (AMD EPYC, Intel Xeon).", "r²SCAN response to a field in VASP, 4 runs (100 to 102 atoms): 436 to 1,079 s each on 16 vCPUs (AMD EPYC, Intel Xeon).", "r²SCAN+rVV10 force constants in VASP, 4 runs (100 to 102 atoms): 315 to 1,217 s each on 16 vCPUs (AMD EPYC, Intel Xeon).", "r²SCAN+rVV10 elastic constants in VASP, 5 runs (100 to 102 atoms): 528 to 846 s each on 16 vCPUs (AMD EPYC).", "HSE06 levels in VASP, 4 runs (100 to 102 atoms): 72 to 159 s each on 16 vCPUs (AMD EPYC, Intel Xeon).", "r²SCAN optical spectrum in VASP, 4 runs (100 to 102 atoms): 304 to 514 s each on 16 vCPUs (AMD EPYC).", "r²SCAN+rVV10 elastic constants in VASP, with no result: 695 s on 16 vCPUs (AMD EPYC)."]}